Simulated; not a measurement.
{"formula": "C4H7Cl3O", "space_group": "P2_1/c", "property": "band gap", "method": {"name": "HSE06, without phonons or spin–orbit coupling, but for the values that name the coupling", "program": "dft", "known_error": "In our tests on crystals of molecules or rare-gas atoms, HSE06's gap was 2 to 4.6 eV narrower than our G₀W₀'s and 3.8 narrower than one measured band gap, though 0.3 above one edge of absorption."}, "notes": ["HSE06's band edges were sought on its k-mesh, at points where the ground state's bands lie at or near their edges, and where its own levels pointed to a narrower gap. So a place that symmetry doesn't fix is usually taken from those bands, and is only rough.", "Coordinates of k are in the reciprocal axes of the conventional cell."], "structure": {"cell": {"a": 5.769, "b": 13.119, "c": 11.258, "beta": 119.79}, "sites": [["C", "4e", 0.1204, 0.1874, 0.0557], ["C", "4e", 0.1005, 0.0117, 0.7701], ["C", "4e", 0.1381, 0.5094, 0.8716], ["C", "4e", 0.3699, 0.0116, 0.7804], ["H", "4e", 0.1073, 0.1049, 0.0479], ["H", "4e", 0.1277, 0.5722, 0.9328], ["H", "4e", 0.1364, 0.0615, 0.4224], ["H", "4e", 0.322, 0.5143, 0.8674], ["H", "4e", 0.3891, 0.5569, 0.2302], ["H", "4e", 0.387, 0.0769, 0.7249], ["H", "4e", 0.5292, 0.014, 0.8867], ["O", "4e", 0.0752, 0.0127, 0.8714], ["Cl", "4e", 0.1402, 0.2236, 0.212], ["Cl", "4e", 0.1707, 0.7381, 0.5856], ["Cl", "4e", 0.4099, 0.2271, 0.0517]], "relaxed_in": "r²SCAN+rVV10", "starting_structure": "a measured one from the Crystallography Open Database"}, "values": {"band_gap_eV": 5.21, "gap_type": "indirect", "valence_top_at": "Γ", "conduction_bottom_at": "near k = (0.32, 0.01, −0.33)", "least_direct_gap_eV": 5.35, "least_direct_gap_at": "near k = (0.24, 0.01, −0.31)", "band_gap_with_spin_orbit_eV": 5.21}, "ground_state": {"method": "r²SCAN+rVV10", "program": "dft", "energy_above_hull_meV_per_atom": 195, "band_gap_eV": 3.77, "magnetic_order": "none"}, "notes_on_the_results": {"notes": ["Spin–orbit coupling doesn't change the gap in r²SCAN on this structure, and so is taken not to change HSE06's.", "The remaining notes are on the crystal's structure and ground state.", "Its volume ends 8% smaller than in the measured structure from which it began. The calculation leaves out thermal and zero-point expansion."]}, "run_times": {"this_property": ["HSE06 single point with band energies (60 atoms, 8 k-points, bands at 6 k-points): 70 s on 32 vCPUs (Intel Xeon).", "r²SCAN single point, 2 runs (60 atoms): 10 s (16 k-points) and 38 s (60 k-points) on 16 vCPUs (Intel Xeon).", "r²SCAN single point with band energies, 3 runs (60 atoms, 16 k-points): from 8 s (bands at 23 k-points) to 18 s (bands at 34 k-points) on 16 vCPUs, summing to 40 s.", "r²SCAN+SOC single point with band energies (60 atoms, 16 k-points, with a search for the band edges over many further k-points): 37 s on 16 vCPUs (Intel Xeon).", "Together these used 71 vCPU-minutes.", "Of these, the runs added for a study of the band edges with spin–orbit coupling (methods run: r²SCAN, r²SCAN+SOC) used 33 vCPU-minutes.", "A calculation may also rest on runs that weren't added for it."]}}